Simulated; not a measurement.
{"formula": "Hf3O3N2", "space_group": "Cm", "property": "piezoelectric response", "method": {"name": "r²SCAN, from the Berry phases and stresses of strained cells, the Born charges and the vibrations at Γ, at 0 K", "program": "dft", "known_error": "In our tests of r²SCAN on three crystals like wurtzite, d₃₃ was 2 to 20% from the measured one, and a soft crystal's coefficients, or those whose electrons' and atoms' parts largely cancel, can be much further off."}, "notes": ["The coefficients are the independent ones of one domain, in Voigt's notation, with x along a and y in the plane of a and b. e is for a held strain, and d for a free crystal.", "The values leave out spin–orbit coupling.", "The remaining notes are on the crystal's structure and ground state.", "The gap in r²SCAN is typically 20 to 30% too narrow, by our tests."], "caution": "The crystal's structure or ground state is in some doubt; see the notes after the results.", "values": {"largest_longitudinal_e_C_per_m2": 0.31, "largest_longitudinal_d_pC_per_N": 1.7, "largest_shear_d_pC_per_N": 3.6, "size_of_hydrostatic_d_pC_per_N": 1.0, "largest_longitudinal_g_mV_m_per_N": 13.0, "largest_thickness_coupling_k2_percent": 0.2, "largest_shear_thickness_coupling_k2_percent": 0.3, "largest_clamped_film_e31f_C_per_m2": 0.23, "largest_harvesting_figure_GPa": 0.5, "e_C_per_m2": {"e11": -0.17, "e12": -0.3, "e13": -0.06, "e15": 0.01, "e24": -0.1, "e26": -0.13, "e31": 0.01, "e32": -0.09, "e33": -0.3, "e35": -0.07}, "d_pC_per_N": {"d11": -0.2, "d12": -0.9, "d13": 0.2, "d15": 0.1, "d24": -0.8, "d26": -3.5, "d31": 0.4, "d32": -0.1, "d33": -1.0, "d35": -0.7}, "elastic_constants_GPa": {"C11": 331, "C12": 155, "C13": 108, "C22": 343, "C23": 129, "C33": 338, "C44": 117, "C55": 90.7, "C66": 38.3, "C15": 6.3, "C25": 2.4, "C35": 0.5, "C46": -0.3}}, "structure": {"cell": {"a": 10.465, "b": 4.037, "c": 10.541, "beta": 90.37}, "sites": [["Hf", "2a", 0, 0, 0], ["Hf", "2a", 0.0023, 0, 0.378], ["Hf", "2a", 0.0527, 0, 0.6809], ["Hf", "2a", 0.6686, 0, 0.1891], ["Hf", "2a", 0.7135, 0, 0.5004], ["Hf", "2a", 0.7164, 0, 0.8716], ["O", "2a", 0.1076, 0, 0.1846], ["O", "2a", 0.1689, 0, 0.866], ["O", "2a", 0.8147, 0, 0.3211], ["O", "2a", 0.8191, 0, 0.0563], ["O", "2a", 0.9043, 0, 0.5531], ["O", "2a", 0.9083, 0, 0.8248], ["N", "2a", 0.1591, 0, 0.5114], ["N", "2a", 0.5565, 0, 0.3553], ["N", "2a", 0.5621, 0, 0.0102], ["N", "2a", 0.6225, 0, 0.6931]], "relaxed_in": "r²SCAN", "starting_structure": "a calculated one from the Alexandria database"}, "ground_state": {"method": "r²SCAN", "program": "dft", "energy_above_hull_meV_per_atom": 20, "magnetic_order": "none"}, "notes_on_the_results": {"notes": ["The longitudinal e is largest in size along (x, y, z) = (0.20, 0.00, 0.98), at −0.31 C/m². Of that, +0.11 comes from the electrons with the atoms held, and −0.42 from the atoms' shifts.", "A plate's most nearly longitudinal thickness vibration has a coupling k² of up to 0.2%, with the plate's normal along (x, y, z) = (0.67, 0.72, 0.19). Along it, the static permittivity with the cell held is 14.7, and the stiffness against stretching is 290 GPa. A shear thickness vibration's k² is up to 0.3%, with the normal along b. Its motion is along (x, y, z) = (1.00, 0.00, 0.00), with an e of 0.13 C/m² in size and a stiffness at zero field of 38.3 GPa. The static permittivity along that normal is 16.6.", "In a film that its substrate holds in the plane, the transverse coefficient e₃₁,f, which is the charge on its faces for a stretch in the plane, is up to 0.23 C/m² in size, with the film's normal along (x, y, z) = (0.96, 0.00, 0.30). With that normal, e₃₁,f is −0.23 C/m² for a stretch along (x, y, z) = (0.00, 1.00, 0.00), against −0.08 for one across that. Of the −0.23, −0.10 comes from the electrons with the atoms held, and −0.13 from the atoms' shifts, to which the vibration at 362 cm⁻¹ (75% O and 18% N, by kinetic energy) gives −0.64. The harvesting figure e₃₁,f²/ε is up to 0.5 GPa, with the normal along (x, y, z) = (0.98, 0.00, 0.20), where the film's relative permittivity is 12.3.", "In size, the largest longitudinal d is 1.7 pC/N, along (x, y, z) = (0.58, 0.81, 0.10). The largest voltage coefficient g of a plate with electrodes on its faces, which is d over the free crystal's permittivity, both along its normal, is 13.0 mV m/N, along (x, y, z) = (0.63, 0.78, 0.05). The largest shear coefficient of any cut is 3.6 pC/N in size, with the field along b, and the shear in a plane that contains the field. The hydrostatic coefficient, which is the polarisation that an equal pressure on all sides gives, is 1.0 pC/N in size.", "The remaining notes are on the crystal's structure and ground state.", "The crystal lies 20 meV per atom above another structure of this formula, one from our own calculations in space group Cmc2_1."]}, "run_times": {"this_property": ["r²SCAN DFPT Γ-point phonons, permittivity and Born charges with their ground state (16 atoms, 48 k-points, further k-points of its own for the field's response): 89 s on 16 vCPUs (AMD EPYC).", "r²SCAN single point with Berry-phase polarisation, 5 runs (16 atoms, 108 k-points): 2.0 to 2.1 min each on 4 vCPUs (AMD EPYC), summing to 10 min.", "r²SCAN single point with Berry-phase polarisation, 4 runs (16 atoms, 108 k-points): 61 to 69 s each on 16 vCPUs (AMD EPYC), summing to 4.3 min.", "Together these used 2.2 vCPU-hours."]}}